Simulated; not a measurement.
{"material": "P6/mmm TaB₂(0001) on P6₃/mcm Hf₅Ge₃(0001)", "family": "joints between two conductors", "design": {"substrate": "Hf5Ge3", "film": "TaB2", "fit": 1}, "method": "One abrupt interface between two stoichiometric slabs in vacuum, at 0 K, with the film strained to the substrate. Indices are on the axes of each space group's standard setting. Each crystal was relaxed beforehand in r²SCAN+rVV10 in VASP. The learned potential PET-MAD ranked its faces and endings, and with D3 chose the arrangement, and but for magnetic metals and some other magnets set the film's thinning and inner displacements and each slab's far face, which DFT holds as they are. r²SCAN+rVV10 in our DFT code (PAW, 480 eV, dipole correction) relaxed up to 6 Å on each side of the interface, and the same atoms of each slab alone, for up to three pairs of endings. The values are those of the pair with the highest work of separation less the cost of its two cuts, which is the potential's less what the bare slabs gain in DFT.", "check_against_measurements": {"summary": "The works were compared with published values for 30 pairs. The 6 pairs of solid elements, whose values rest on estimated surface energies, were 0.27 J/m² off (root mean square), but the 24 of a metal on a carbide, nitride or boride, mostly measured as liquid drops and then raised by 28% (the median by which the solid metals' calculated surface energies exceed their liquids' measured surface tensions), were 1.3 J/m² too high on average, and their differences hardly beat predicting none (1.15 against 1.26 J/m²). The work functions of 41 faces, nearly all of elements, were 0.31 eV off, and 0.11 eV too low on average. Works between other compounds, and the distance, are unchecked. About a fifth of the library was added after this comparison: most of its magnets, ordered alloys and semimetals, every crystal of over 24 atoms, and those with Pr, Nd or a noble gas.", "properties": {"work of separation": {"bar": "missed, with an error in a change of 1.18 J/m², against a bar of 0.45 and 1.44 for predicting no change", "least_change_taken_as_resolved": "1.45 J/m²"}, "contact potential": {"bar": "missed, with an error in a change of 0.41 eV, against a bar of 0.30 and 0.82 for predicting no change", "least_change_taken_as_resolved": "0.45 eV"}}}, "warnings": ["Nothing tests how far the two crystals would react in time, or whether this interface could be grown. Other faces, endings or oxygen contents can give very different values."], "substrate": {"formula": "Hf5Ge3", "space_group": "P6_3/mcm", "lattice_lengths_A": [7.929, 7.929, 5.502], "face": "(0001)", "cells_in_the_ending": 1, "outer_planes_before_relaxing": "Hf₃Ge₃, Hf₂ at 1.4 Å, Hf₃Ge₃ at 2.8 Å", "on_the_relaxed_bare_face": "each element's outermost atom lies at a depth of 0.0 Å for Ge and 0.3 Å for Hf", "bare_work_function_eV": 4.21}, "film": {"formula": "TaB2", "space_group": "P6/mmm", "lattice_lengths_A": [3.082, 3.082, 3.31], "face": "(0001)", "cells_in_the_ending": 1, "outer_planes_before_relaxing": "Ta, B₂ at 1.7 Å", "on_the_relaxed_bare_face": "each element's outermost atom lies at a depth of 0.0 Å for Ta and 1.6 Å for B", "note": "The lattice lengths are the unstrained crystal's, and the bare levels the strained film's.", "bare_work_function_eV": 4.95}, "fit": "7 cells of TaB₂(0001) on 1 of Hf₅Ge₃(0001), with [1-540] along [11-20], in 54.4 Å² and 124 atoms; the film is strained by −2.8% and −2.8% in the plane and +2.7% along its normal", "values": {"work_of_separation_J_per_m2": 4.37, "shortest_distance_across_A": 2.69, "contact_potential_eV": 0.74}, "standard_errors": {}, "definitions": {"work_of_separation_J_per_m2": "The energy to part the interface into two relaxed slabs, with the film still strained.", "shortest_distance_across_A": "The shortest distance between an atom of the substrate and one of the film.", "contact_potential_eV": "The film's work function less the substrate's, on the bare faces that join."}, "search": ["the learned potential PET-MAD, with D3's dispersion, relaxed 64 placings of 6 pairs of endings, and has a work of separation of 4.57 J/m² for this one", "Hf₅Ge₃ ends, before relaxing and in one cell of its face, in Hf₃Ge₃, Hf₂ at 1.4 Å, Hf₃Ge₃ at 2.8 Å", "TaB₂ ends, before relaxing and in one cell of its face, in Ta, B₂ at 1.7 Å"], "other_endings": ["in the same DFT with Hf₅Ge₃ ending in Hf₂, Hf₃Ge₃ at 1.4 Å, Hf₂ at 2.8 Å and TaB₂ ending in B₂, Ta at 1.7 Å, which ranks 0.20 J/m² behind: contact potential +3.23 eV and work of separation 4.14 J/m², with a bare work function of 3.24 eV for Hf₅Ge₃, a bare work function of 6.47 eV for TaB₂ and B–Hf nearest across (its joined cell's furthest atom, of Hf, moved 1.64 Å; less sure, for a rearranged joined cell)", "in the same DFT with Hf₅Ge₃ ending in Hf, Hf₃Ge₃ at 1.4 Å, Hf₂ at 2.8 Å (the cut goes through a plane of Hf₂, and leaves it partly filled, with Hf) and TaB₂ ending in B₂, Ta at 1.7 Å, which ranks 0.55 J/m² behind: contact potential +3.20 eV and work of separation 3.83 J/m², with a bare work function of 3.27 eV for Hf₅Ge₃, a bare work function of 6.47 eV for TaB₂ and B–Hf nearest across (its joined cell's furthest atom, of Hf, moved 0.91 Å)"], "bonding": "shortest distance across 2.69 Å (Ta–Ge, the film's atom first); contacts within 1.17 times their covalent radii and 0.7 Å of both atoms' shortest: Ta–Ge 16.5 per nm² at 2.69–2.90 Å, Ta–Hf 18.4 per nm² at 2.91–3.26 Å", "structure": {"cell_A": [[7.929, 0.0, 0.0], [-3.964, 6.867, 0.0], [0.0, 0.0, 40.32]], "symbols": "Hf Hf Hf Hf Hf Ge Ge Ge Hf Hf Hf Hf Hf Ge Ge Ge Hf Hf Hf Hf Hf Ge Ge Ge Hf Hf Hf Hf Hf Ge Ge Ge Hf Hf Hf Hf Hf Ge Ge Ge B B Ta B B Ta B B Ta B B Ta B B Ta B B Ta B B Ta B B Ta B B Ta B B Ta B B Ta B B Ta B B Ta B B Ta B B Ta B B Ta B B Ta B B Ta B B Ta B B Ta B B Ta B B Ta B B Ta B B Ta B B Ta B B Ta B B Ta B B Ta", "substrate_atoms": 40, "positions_from_the_learned_potential_A": [[3.96, 2.3, 6.98], [-0.01, 4.58, 6.98], [-2.99, 5.18, 8.55], [5.97, 0.0, 8.55], [0.98, 1.69, 8.55], [6.36, 2.71, 8.24], [3.13, 0.0, 8.23], [2.39, 4.16, 8.23], [-0.0, 4.58, 9.72], [3.96, 2.29, 9.73], [6.92, 1.74, 11.12], [2.01, 0.0, 11.12], [2.95, 5.12, 11.12], [-2.42, 4.19, 11.15], [0.87, 6.87, 11.15], [1.55, 2.68, 11.14], [3.96, 2.29, 12.52], [-0.0, 4.58, 12.52], [-2.96, 5.13, 13.9], [5.93, -0.0, 13.9], [1.0, 1.73, 13.9], [-1.54, 2.67, 13.9], [-0.88, 6.87, 13.9], [2.42, 4.19, 13.9], [0.0, 4.58, 15.27], [3.97, 2.29, 15.32], [-1.0, 1.77, 16.66], [-1.93, 6.85, 16.66], [2.94, 5.11, 16.66], [5.5, 4.17, 16.63], [4.83, 0.02, 16.63], [1.57, 2.67, 16.64], [3.97, 2.29, 18.34], [-0.0, 4.58, 18.03], [4.93, 5.2, 19.19], [5.99, 0.0, 19.19], [0.97, 1.68, 19.2], [-1.49, 2.78, 19.43], [-0.82, 6.77, 19.43], [2.3, 4.19, 19.43], [4.53, 5.24, 33.34], [-0.0, 0.01, 33.34], [-2.27, 6.55, 31.67], [4.53, 5.24, 29.98], [-0.01, 0.01, 29.98], [-2.27, 6.55, 28.28], [4.53, 5.24, 26.58], [-0.0, 0.01, 26.58], [-2.26, 6.54, 24.89], [4.54, 5.23, 23.25], [-0.0, 0.01, 23.26], [-2.28, 6.57, 21.67], [6.23, 0.34, 33.34], [5.66, 1.97, 33.34], [-0.57, 1.64, 31.67], [6.23, 0.34, 29.98], [5.66, 1.97, 29.98], [-0.57, 1.64, 28.28], [6.23, 0.34, 26.58], [5.66, 1.97, 26.58], [-0.57, 1.66, 24.9], [6.21, 0.33, 23.25], [5.66, 1.98, 23.24], [-0.58, 1.63, 21.68], [1.7, 4.26, 33.34], [1.13, 5.89, 33.34], [2.83, 5.57, 31.67], [1.7, 4.26, 29.98], [1.13, 5.9, 29.98], [2.83, 5.57, 28.28], [1.69, 4.26, 26.58], [1.13, 5.9, 26.58], [2.82, 5.56, 24.89], [1.67, 4.26, 23.2], [1.11, 5.88, 23.18], [2.85, 5.57, 21.68], [3.96, 2.3, 33.34], [3.4, 3.93, 33.34], [5.09, 3.6, 31.67], [3.96, 2.3, 29.98], [3.39, 3.93, 29.98], [5.09, 3.61, 28.28], [3.96, 2.3, 26.58], [3.39, 3.93, 26.58], [5.1, 3.61, 24.9], [3.96, 2.3, 23.26], [3.38, 3.93, 23.24], [5.08, 3.59, 21.64], [-0.57, 6.22, 33.34], [2.83, 0.99, 33.34], [4.53, 0.66, 31.67], [-0.57, 6.22, 29.98], [2.83, 0.99, 29.98], [4.53, 0.66, 28.28], [-0.57, 6.22, 26.58], [2.83, 0.99, 26.58], [4.52, 0.65, 24.9], [-0.56, 6.2, 23.2], [2.83, 0.98, 23.24], [4.52, 0.69, 21.64], [-1.13, 3.28, 33.34], [-1.7, 4.91, 33.34], [-0.0, 4.59, 31.67], [-1.14, 3.28, 29.98], [-1.7, 4.91, 29.98], [-0.0, 4.59, 28.28], [-1.14, 3.28, 26.58], [-1.7, 4.91, 26.58], [-0.0, 4.59, 24.91], [-1.12, 3.3, 23.2], [-1.68, 4.91, 23.18], [-0.0, 4.59, 21.29], [1.13, 1.32, 33.34], [0.56, 2.95, 33.34], [2.26, 2.62, 31.67], [1.13, 1.32, 29.98], [0.56, 2.95, 29.98], [2.26, 2.63, 28.28], [1.13, 1.32, 26.58], [0.56, 2.95, 26.58], [2.25, 2.63, 24.9], [1.13, 1.33, 23.25], [0.55, 2.98, 23.18], [2.29, 2.62, 21.64]], "relaxed_positions_A": [[3.96, 2.3, 6.98], [-0.01, 4.58, 6.98], [-2.99, 5.18, 8.55], [5.97, 0.0, 8.55], [0.98, 1.69, 8.55], [6.36, 2.71, 8.24], [3.13, 0.0, 8.23], [2.39, 4.16, 8.23], [-0.0, 4.58, 9.72], [3.96, 2.29, 9.73], [6.92, 1.74, 11.12], [2.01, 0.0, 11.12], [2.95, 5.12, 11.12], [-2.42, 4.19, 11.15], [0.87, 6.87, 11.15], [1.55, 2.68, 11.14], [3.96, 2.29, 12.52], [0.0, 4.58, 12.52], [-2.96, 5.13, 13.9], [5.93, 0.0, 13.9], [1.0, 1.73, 13.9], [-1.54, 2.67, 13.9], [-0.88, 6.87, 13.9], [2.42, 4.19, 13.9], [-0.0, 4.59, 15.28], [3.97, 2.29, 15.34], [-1.0, 1.75, 16.66], [-1.95, 6.86, 16.67], [2.96, 5.15, 16.68], [5.5, 4.16, 16.65], [4.82, 0.02, 16.64], [1.58, 2.7, 16.65], [3.97, 2.28, 18.38], [0.0, 4.58, 18.05], [4.92, 5.18, 19.24], [5.97, 0.01, 19.24], [0.98, 1.67, 19.24], [-1.48, 2.78, 19.45], [-0.81, 6.76, 19.45], [2.29, 4.19, 19.45], [4.53, 5.24, 33.43], [0.0, 0.0, 33.42], [-2.26, 6.54, 31.75], [4.53, 5.24, 30.06], [-0.0, 0.01, 30.06], [-2.26, 6.55, 28.36], [4.53, 5.24, 26.67], [0.0, 0.01, 26.67], [-2.26, 6.54, 24.99], [4.55, 5.23, 23.3], [-0.0, 0.01, 23.31], [-2.27, 6.57, 21.71], [6.23, 0.33, 33.43], [5.67, 1.97, 33.42], [-0.57, 1.64, 31.75], [6.23, 0.33, 30.06], [5.66, 1.97, 30.06], [-0.57, 1.64, 28.36], [6.23, 0.33, 26.67], [5.66, 1.97, 26.67], [-0.57, 1.65, 24.98], [6.22, 0.32, 23.29], [5.67, 1.98, 23.28], [-0.57, 1.63, 21.7], [1.7, 4.26, 33.43], [1.14, 5.89, 33.42], [2.83, 5.56, 31.75], [1.7, 4.26, 30.06], [1.13, 5.89, 30.06], [2.83, 5.57, 28.36], [1.7, 4.26, 26.67], [1.13, 5.89, 26.67], [2.83, 5.56, 24.99], [1.68, 4.26, 23.24], [1.12, 5.88, 23.23], [2.86, 5.57, 21.7], [3.97, 2.29, 33.43], [3.4, 3.93, 33.42], [5.1, 3.6, 31.75], [3.97, 2.3, 30.06], [3.4, 3.93, 30.06], [5.1, 3.6, 28.36], [3.97, 2.3, 26.67], [3.4, 3.93, 26.67], [5.09, 3.61, 24.99], [3.97, 2.3, 23.31], [3.39, 3.94, 23.29], [5.09, 3.58, 21.68], [-0.56, 6.22, 33.43], [2.83, 0.99, 33.42], [4.53, 0.66, 31.75], [-0.57, 6.22, 30.06], [2.83, 0.99, 30.06], [4.53, 0.66, 28.36], [-0.57, 6.22, 26.67], [2.83, 0.99, 26.67], [4.54, 0.66, 24.98], [-0.55, 6.19, 23.24], [2.83, 0.98, 23.29], [4.52, 0.68, 21.69], [-1.13, 3.28, 33.43], [-1.7, 4.91, 33.42], [0.0, 4.58, 31.75], [-1.13, 3.28, 30.06], [-1.7, 4.91, 30.06], [0.0, 4.58, 28.36], [-1.13, 3.28, 26.67], [-1.7, 4.91, 26.67], [0.0, 4.58, 24.98], [-1.11, 3.3, 23.24], [-1.68, 4.91, 23.24], [0.0, 4.58, 21.18], [1.14, 1.31, 33.43], [0.57, 2.95, 33.42], [2.27, 2.62, 31.75], [1.13, 1.32, 30.06], [0.57, 2.95, 30.06], [2.27, 2.62, 28.36], [1.13, 1.32, 26.67], [0.57, 2.95, 26.67], [2.26, 2.62, 24.99], [1.13, 1.33, 23.3], [0.56, 2.98, 23.24], [2.29, 2.62, 21.69]], "largest_force_eV_per_A": 0.044}, "run_times": ["structure search with the learned potential PET-MAD and D3 (124 atoms): 277 s on 16 vCPUs (AMD EPYC).", "r²SCAN+rVV10 relaxation of a slab in our DFT code, 8 runs (40 to 124 atoms): 41 to 268 s each on 16 vCPUs (AMD EPYC, Intel Xeon).", "r²SCAN+rVV10 single point of a slab in our DFT code, 8 runs (40 to 124 atoms): 38 to 605 s each on 16 vCPUs (AMD EPYC, Intel Xeon)."]}